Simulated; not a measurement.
{"formula": "AsPS3", "space_group": "Ima2", "property": "infrared spectrum", "method": {"name": "r²SCAN+rVV10, from the harmonic vibrations at Γ and the Born charges, with the response to a field in r²SCAN", "program": "dft", "known_error": "In our tests of r²SCAN on 200 measured infrared and Raman lines of 41 crystals, half of the frequencies were within 1.6% and nine in ten within 7%, soft ones worst, but no intensity was compared with a measurement."}, "notes": ["By symmetry, the optical modes are 6A2, seen in Raman spectra alone; and 8A1 + 5B1 + 8B2, seen in both Raman and infrared spectra.", "Only a few kinds of bond are examined in naming a mode's motion, so it may also stretch others.", "The lines are at their harmonic, transverse frequencies. Stability away from Γ wasn't calculated. Intensities are areas, averaged over directions and for a mole of the formula as it's written. A relative one has the largest as 100, and is null where symmetry forbids the line. Brackets give the direction of the field that is absorbed. Only the main shares of the kinetic energy are given.", "The remaining notes are on the crystal's structure and ground state.", "The gap in r²SCAN+rVV10 is typically 20 to 30% too narrow, by our tests."], "caution": "Some of these results are doubtful; see the notes after them.", "values": {"infrared_active_lines": 21, "strongest_line_cm-1": 474, "its_intensity_km_per_mol": 382, "total_intensity_km_per_mol": 1056, "highest_polar_longitudinal_frequency_cm-1": 688, "lines": [{"frequency_cm-1": 39, "symmetry": "B2 (∥ b)", "relative_intensity": 0, "raman_active": true, "kinetic_energy": "S 77%, As 19%"}, {"frequency_cm-1": 74, "symmetry": "B1 (∥ a)", "relative_intensity": 9, "raman_active": true, "kinetic_energy": "S 85%", "motion": "turns PS₃ groups"}, {"frequency_cm-1": 74, "symmetry": "A2", "relative_intensity": null, "raman_active": true, "kinetic_energy": "S 88%", "motion": "shifts PS₃ groups"}, {"frequency_cm-1": 80, "symmetry": "A1 (∥ c)", "relative_intensity": 0, "raman_active": true, "kinetic_energy": "S 84%", "motion": "turns PS₃ groups"}, {"frequency_cm-1": 106, "symmetry": "A2", "relative_intensity": null, "raman_active": true, "kinetic_energy": "As 63%, S 35%"}, {"frequency_cm-1": 107, "symmetry": "B2 (∥ b)", "relative_intensity": 4, "raman_active": true, "kinetic_energy": "S 56%, As 24%, P 20%"}, {"frequency_cm-1": 115, "symmetry": "A1 (∥ c)", "relative_intensity": 0, "raman_active": true, "kinetic_energy": "As 76%, S 16%"}, {"frequency_cm-1": 129, "symmetry": "B2 (∥ b)", "relative_intensity": 0, "raman_active": true, "kinetic_energy": "As 53%, S 42%"}, {"frequency_cm-1": 141, "symmetry": "B1 (∥ a)", "relative_intensity": 5, "raman_active": true, "kinetic_energy": "S 97%"}, {"frequency_cm-1": 174, "symmetry": "A1 (∥ c)", "relative_intensity": 0, "raman_active": true, "kinetic_energy": "S 43%, As 36%, P 21%"}, {"frequency_cm-1": 176, "symmetry": "A2", "relative_intensity": null, "raman_active": true, "kinetic_energy": "S 93%", "motion": "turns PS₃ groups"}, {"frequency_cm-1": 192, "symmetry": "A1 (∥ c)", "relative_intensity": 0, "raman_active": true, "kinetic_energy": "S 83%"}, {"frequency_cm-1": 205, "symmetry": "B2 (∥ b)", "relative_intensity": 6, "raman_active": true, "kinetic_energy": "S 57%, As 33%"}, {"frequency_cm-1": 224, "symmetry": "A2", "relative_intensity": null, "raman_active": true, "kinetic_energy": "S 73%, P 20%", "motion": "bends PS₃ groups"}, {"frequency_cm-1": 239, "symmetry": "B1 (∥ a)", "relative_intensity": 3, "raman_active": true, "kinetic_energy": "S 61%, As 22%, P 17%"}, {"frequency_cm-1": 303, "symmetry": "B2 (∥ b)", "relative_intensity": 0, "raman_active": true, "kinetic_energy": "S 46%, P 43%", "motion": "bends PS₃ groups"}, {"frequency_cm-1": 309, "symmetry": "A1 (∥ c)", "relative_intensity": 0, "raman_active": true, "kinetic_energy": "S 55%, P 36%", "motion": "bends PS₃ groups"}, {"frequency_cm-1": 334, "symmetry": "B1 (∥ a)", "relative_intensity": 65, "raman_active": true, "kinetic_energy": "S 77%, As 21%", "motion": "stretches As–S"}, {"frequency_cm-1": 341, "symmetry": "A2", "relative_intensity": null, "raman_active": true, "kinetic_energy": "S 75%, As 23%", "motion": "stretches As–S"}, {"frequency_cm-1": 381, "symmetry": "A1 (∥ c)", "relative_intensity": 0, "raman_active": true, "kinetic_energy": "S 72%, As 16%", "motion": "stretches As–S"}, {"frequency_cm-1": 388, "symmetry": "B2 (∥ b)", "relative_intensity": 0, "raman_active": true, "kinetic_energy": "S 79%, As 19%", "motion": "bends PS₃ groups"}, {"frequency_cm-1": 474, "symmetry": "B1 (∥ a)", "relative_intensity": 100, "raman_active": true, "kinetic_energy": "P 65%, S 33%", "motion": "stretches P–S antisymmetrically"}, {"frequency_cm-1": 481, "symmetry": "A2", "relative_intensity": null, "raman_active": true, "kinetic_energy": "P 63%, S 36%", "motion": "stretches P–S antisymmetrically"}, {"frequency_cm-1": 483, "symmetry": "A1 (∥ c)", "relative_intensity": 0, "raman_active": true, "kinetic_energy": "S 58%, P 36%", "motion": "stretches P–S symmetrically"}, {"frequency_cm-1": 494, "symmetry": "B2 (∥ b)", "relative_intensity": 10, "raman_active": true, "kinetic_energy": "S 54%, P 43%", "motion": "stretches P–S symmetrically"}, {"frequency_cm-1": 662, "symmetry": "B2 (∥ b)", "relative_intensity": 21, "raman_active": true, "kinetic_energy": "P 58%, S 42%", "motion": "stretches P–S antisymmetrically"}, {"frequency_cm-1": 675, "symmetry": "A1 (∥ c)", "relative_intensity": 50, "raman_active": true, "kinetic_energy": "P 58%, S 42%", "motion": "stretches P–S antisymmetrically"}]}, "structure": {"cell": {"a": 6.319, "b": 7.033, "c": 12.229}, "sites": [["As", "4b", 0.25, 0.1797, 0], ["P", "4b", 0.25, 0.6672, 0.4755], ["S", "4b", 0.25, 0.7817, 0.6202], ["S", "8c", -0.0005, 0.7413, 0.3709]], "relaxed_in": "r²SCAN+rVV10", "starting_structure": "a calculated one from the Alexandria database"}, "ground_state": {"method": "r²SCAN+rVV10", "program": "dft", "energy_above_hull_meV_per_atom": 103, "magnetic_order": "none"}, "notes_on_the_results": {"notes": ["The Born charges, as means over directions and each element's atoms, are 1.34 for As, 1.98 for P and −1.11 for S. A line's dipole needn't follow from the mean Born charges, since their principal values run from 0.41 to 2.54 for As, from 0.72 to 2.97 for P and from −2.20 to −0.30 for S.", "In this method a strain lowers the structure's energy, so it is mechanically unstable, and these values are for it undistorted."]}, "run_times": {"this_property": ["r²SCAN+rVV10 finite-difference Γ-point phonons with their ground state (10 atoms, 72 k-points): 57 s on 16 vCPUs (AMD EPYC).", "r²SCAN DFPT permittivity and Born charges with their ground state (10 atoms, 72 k-points, further k-points of its own for the field's response): 27 s on 16 vCPUs (Intel Xeon).", "Together these used 22 vCPU-minutes."]}}